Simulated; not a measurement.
{"series": "CCHCHCHCCHC*, on the clean faces of conductors", "what_changes": "the face", "about": "These values are gathered from the members' own records, and the series may have further members that aren't given here. A pair of members is compared in the methods that have both. The methods disagree on it if two put it in opposite orders, each by more than any stated margin, and it's otherwise too close to tell if one is within that margin. Signs are counted likewise. A percentage is null where the mean size is within the margin. Agreement between methods doesn't show that they're right.", "quantities": [{"quantity": "the energy of 7 CH4(g) → CCHCHCHCCHC* + 12 H2(g), in eV", "methods_and_checks": ["Plane-wave PAW DFT. rev-vdW-DF2 made the structures and vibrations, from starts that learned potentials proposed, and r²SCAN+rVV10, optB88-vdW and RPBE are single points on those structures. optB88-vdW is close kin to rev-vdW-DF2, so their agreement shows little, and RPBE has no dispersion, so it binds large fragments too weakly. A star marks what is adsorbed. Each fragment is alone in its cell on a clean face, where a film that grows is crowded and rough. Energies are electronic, with no zero-point energy unless they say so. Against 9 binding energies of H, O and small molecules on Ru, Rh and Ir, derived from measurements, the mean absolute error was 0.33 eV (29% of the mean size) in rev-vdW-DF2, 0.49 (43%) in r²SCAN+rVV10, 0.33 (29%) in optB88-vdW and 0.29 (25%) in RPBE. In rev-vdW-DF2, all of them were too strong. RPBE's error is mostly that of NH₃ and two alkanes, which it binds too weakly or not at all. In rev-vdW-DF2, 7 differences between them of over 0.2 eV (0.61 on average) were 25% off, and 100% had the right sign. So rev-vdW-DF2 missed our pass mark (0.2 eV and 25%, with differences under 50% off and 85% right in sign). Trends between faces are barely tested. No measured case had a halogen, a precursor or a large ligand, or was on Mo or a compound."], "members": [{"member": "Ir(111)", "rev-vdW-DF2": 6.51, "r²SCAN+rVV10": 7.07, "optB88-vdW": 6.83, "RPBE": 9.11}, {"member": "Ni(111)", "rev-vdW-DF2": 7.89, "r²SCAN+rVV10": 8.85, "optB88-vdW": 8.03, "RPBE": 10.54}, {"member": "Rh(111)", "rev-vdW-DF2": 6.67, "r²SCAN+rVV10": 7.3, "optB88-vdW": 6.91, "RPBE": 9.29}, {"member": "Rh(211)", "rev-vdW-DF2": 6.34, "r²SCAN+rVV10": 7.0, "optB88-vdW": 6.59, "RPBE": 9.05}, {"member": "Ru(10-11)", "rev-vdW-DF2": 5.3, "r²SCAN+rVV10": 5.97, "optB88-vdW": 5.62, "RPBE": 7.89}], "agreement": {"margin": 0.05, "all methods but RPBE": {"on_each_member's_sign": {"agree": 5, "disagree": 0}, "on_each_pair's_order": {"agree": 10, "disagree": 0}}, "all methods": {"on_each_member's_sign": {"agree": 5, "disagree": 0}, "on_each_pair's_order": {"agree": 10, "disagree": 0}}, "r²SCAN+rVV10 against rev-vdW-DF2": {"on_each_member's_sign": {"agree": 5, "disagree": 0}, "on_each_pair's_order": {"agree": 10, "disagree": 0}, "mean_difference": 0.696, "mean_absolute_difference_as_percent_of_the_mean_size": 10.6, "mean_absolute_difference_in_changes_between_members_as_percent_of_their_mean_size": 15.2}, "optB88-vdW against rev-vdW-DF2": {"on_each_member's_sign": {"agree": 5, "disagree": 0}, "on_each_pair's_order": {"agree": 10, "disagree": 0}, "mean_difference": 0.254, "mean_absolute_difference_as_percent_of_the_mean_size": 3.9, "mean_absolute_difference_in_changes_between_members_as_percent_of_their_mean_size": 8.0}, "RPBE against rev-vdW-DF2": {"on_each_member's_sign": {"agree": 5, "disagree": 0}, "on_each_pair's_order": {"agree": 10, "disagree": 0}, "mean_difference": 2.63, "mean_absolute_difference_as_percent_of_the_mean_size": 40.3, "mean_absolute_difference_in_changes_between_members_as_percent_of_their_mean_size": 5.3}}}]}